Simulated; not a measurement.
{"formula": "Mn3(SeO3)3·H2O", "space_group": "P-1", "property": "band gap", "method": {"name": "HSE06, without phonons or spin–orbit coupling", "program": "dft", "known_error": "In our tests on eight chalcogenides of divalent manganese, HSE06 missed the measured gap by 0.3 eV on average, and was about 1 eV too narrow in the one oxide."}, "notes": ["Whether the gap is direct is judged in the zone of the magnetic cell, which is twice as large as the crystal's primitive cell and folds its bands.", "Excitations within a partly filled d shell can absorb light far below this gap.", "The remaining notes are on the crystal's structure and ground state.", "r²SCAN+U can choose the wrong magnetic order, or give one to a crystal that really has none."], "structure": {"cell": {"a": 8.317, "b": 8.334, "c": 9.012, "alpha": 65.57, "beta": 68.66, "gamma": 68}, "sites": [["Mn", "1a", 0, 0, 0], ["Mn", "1h", 0.5, 0.5, 0.5], ["Mn", "2i", 0.0358, 0.6569, 0.7984], ["Mn", "2i", 0.1705, 0.304, 0.578], ["H", "2i", 0.1364, 0.9687, 0.2959], ["H", "2i", 0.1946, 0.0465, 0.396], ["Se", "2i", 0.2115, 0.5744, 0.2182], ["Se", "2i", 0.3312, 0.8367, 0.6891], ["Se", "2i", 0.3364, 0.2184, 0.8984], ["O", "2i", 0.0574, 0.4449, 0.3353], ["O", "2i", 0.0662, 0.7767, 0.2387], ["O", "2i", 0.1457, 0.8185, 0.8559], ["O", "2i", 0.1525, 0.0779, 0.2959], ["O", "2i", 0.1551, 0.3856, 0.9584], ["O", "2i", 0.2518, 0.0457, 0.946], ["O", "2i", 0.2675, 0.0474, 0.5513], ["O", "2i", 0.2939, 0.7028, 0.6097], ["O", "2i", 0.3195, 0.497, 0.3717], ["O", "2i", 0.3579, 0.3053, 0.6844]], "relaxed_in": "r²SCAN+U (U = 1.7 eV on Mn)", "starting_structure": "a measured one from the Crystallography Open Database"}, "values": {"band_gap_eV": 4.0, "gap_type": "indirect, but nearly direct", "least_direct_gap_eV": 4.03, "sizes_of_the_largest_moments_within_atomic_spheres_μB": {"Mn": 4.28}}, "measured": ["Measured: ordered moment 4.3 μB (triclinic selenite hydrate, for Mn, 2 K, neutron powder diffraction)."], "ground_state": {"method": "r²SCAN+U", "program": "dft", "energy_above_hull_meV_per_atom": 0, "band_gap_eV": 2.99, "magnetic_order": "antiferromagnetic"}, "run_times": {"this_property": ["HSE06 single point with band energies (72 atoms, 6 k-points, bands at 2 k-points, spin-polarised): 83 s on 32 vCPUs (AMD EPYC)."]}}